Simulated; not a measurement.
{"fragment": "CH2C(CH2)NCH", "formula": "C4H5N", "face": "NiSi(010)", "about": "Part of a network of reactions for the thermal atomic layer deposition of NiSi on itself. The slab was cut from the crystal at rev-vdW-DF2's lattice (a = 5.156, b = 3.364, c = 5.600 Å), and is 6.7 Å thick, with its lowest 40% of atoms held and Ni and Si outermost. In rev-vdW-DF2 its surface energy is 16% above that of the lowest face that was tried, (111), at chemical potentials midway between those of the film's equilibria with its two neighbouring solids. In rev-vdW-DF2's tests of this slab with Cl, CO and an adatom, a finer k-mesh than the energies' moved an energy of adsorption by up to 0.01 eV (0.9%), a wider cell (where the site was the same) by 0.05 eV (3.9%), and more held layers by 0.03 eV (2.3%), where the percentages are of those energies' mean size. Large adsorbates in the wide cell also shift the top atoms sideways, by up to 0.5 Å, which those tests don't cover. ", "method": "Plane-wave PAW DFT. rev-vdW-DF2 made the structures and vibrations, from starts that learned potentials proposed, and r²SCAN+rVV10, optB88-vdW and RPBE are single points on those structures. optB88-vdW is close kin to rev-vdW-DF2, so their agreement shows little, and RPBE has no dispersion, so it binds large fragments too weakly. A star marks what is adsorbed. Each fragment is alone in its cell on a clean face, where a film that grows is crowded and rough. Energies are electronic, with no zero-point energy unless they say so. The slab is Ni40Si40, with its lowest 32 atoms held, in a cell of 1.16 nm² by 22.5 Å, with a dipole correction. Its k-mesh is 2×2 shifted for structures and 3×3 shifted for energies, which are extrapolated from a Gaussian smearing of 0.2 eV. Each energy had a search for lower electronic states. rev-vdW-DF2's also tested for a magnet, and the other methods have spin only where it found one. Free molecules and solids were relaxed in rev-vdW-DF2 too, in cells and meshes of their own, and each method has one cutoff for them and the slab. Atoms count as bonded within 1.22 times the sum of their covalent radii plus 0.1 Å, and hollows of different stacking aren't told apart. Wavenumbers are with the slab held still, so by the reduced mass the stretch of a bond to one of its atoms is too low, by up to about half where that atom is much the lighter.", "search": "The learned potential PET-MAD relaxed 112 starts, which were made by docking it at random sites. It then tried 96 changes to the lowest. Another learned potential relaxed 144 more starts. DFT relaxed 5 of the proposed structures.", "known_errors": ["Against 9 binding energies of H, O and small molecules on Ru, Rh and Ir, derived from measurements, the mean absolute error was 0.33 eV (29% of the mean size) in rev-vdW-DF2, 0.49 (43%) in r²SCAN+rVV10, 0.33 (29%) in optB88-vdW and 0.29 (25%) in RPBE. In rev-vdW-DF2, all of them were too strong. RPBE's error is mostly that of NH₃ and two alkanes, which it binds too weakly or not at all. In rev-vdW-DF2, 7 differences between them of over 0.2 eV (0.61 on average) were 25% off, and 100% had the right sign. So rev-vdW-DF2 missed our pass mark (0.2 eV and 25%, with differences under 50% off and 85% right in sign). Trends between faces are barely tested. No measured case had a halogen, a precursor or a large ligand, or was on Mo or a compound.", "A random 75 early fragments were searched again, about three times as hard and from another seed. In rev-vdW-DF2 that found a state over 0.1 eV lower (3% of a mean formation energy) in 6 of them, by at most 0.8 eV. The larger ones among them had had about 50 to 65 starts on PET-MAD, where later ones have 112."], "first_starts_that_became_something_else_on_PET-MAD": {"cyclo[C(NCH)CH2CH2]*": 3, "CH2C(CH2)NC* + H*": 1, "CH2CCH2* + HCN*": 1, "cyclo[C(CH2)CH2CHN]*": 1}, "formation_energy_eV": {"reaction": "4 CH4(g) + NH3(g) → CH2C(CH2)NCH* + 7 H2(g)", "rev-vdW-DF2": 3.62, "r²SCAN+rVV10": 3.95, "optB88-vdW": 3.58, "RPBE": 5.47, "range": "1.89 eV, 45% of their mean size (0.37 eV without RPBE)", "signs": "agree"}, "in_rev-vdW-DF2": {"bonded": "C to 1 Si (×2); N to 1 Si; C to 1 Ni", "bonds_to_the_slab_Å": {"C1–Si(s)": [1.85], "N3–Si(s)": [1.88], "C5–Ni(s)": [2.19], "C8–Si(s)": [1.93]}, "own_bonds_Å": {"C1–N3": 1.36, "N3–C4": 1.41, "C4–C5": 1.39, "C4–C8": 1.5}, "bader_charge_e": -1.88, "bader_charges_e": {"C1": -0.28, "N3": -1.4, "C4": 0.3, "C5": -0.12, "C8": -0.61}, "work_function_eV": {"clean": 5.01, "with_it": 4.42}, "d_band_centre_of_the_bonded_atoms_when_clean_eV": -1.77, "largest_move_of_a_slab_atom_Å": 0.22, "poses_and_their_eV_above_it_on_the_structures_mesh": [["C to 1 Si (×2); N to 1 Si; C to 1 Ni", 0.0], ["C to 1 Ni and 1 Si; N to 1 Ni; C to 1 Si (×2)", 0.02], ["C to 1 Ni and 2 Si; N to 1 Si; C to 1 Ni; C to 1 Si", 0.09], ["C to 1 Ni and 1 Si; N to 1 Si; C to 1 Si; C to 1 Ni", 0.14], ["C to 1 Ni and 1 Si; N to 1 Si; C to 1 Ni; C to 1 Si", 0.38]], "structure_Å": "C1 0.00 0.00 1.53; H2 0.56 0.21 2.45; N3 -0.52 -1.25 1.43; C4 0.21 -2.36 1.88; C5 1.55 -2.26 2.25; H6 2.01 -1.30 2.47; H7 2.02 -3.13 2.70; C8 -0.45 -3.70 1.77; H9 -0.10 -4.40 2.54; H10 -1.55 -3.64 1.79; Si(s) 0.20 1.04 0.02; Si(s) -1.72 -1.47 -0.01; Ni(s) 1.86 -2.43 0.08; Si(s) 0.24 -4.15 0.02"}, "run_times": ["a search for a fragment's poses with the learned potential PET-MAD (90 atoms): 695 s on 16 vCPUs (AMD EPYC).", "relaxations with a learned potential, and not DFT (90 atoms): 18 s on one shared H100.", "rev-vdW-DF2 relaxation of a slab, 6 runs (80 to 90 atoms): 40 to 155 s each on 16 vCPUs (AMD EPYC, Intel Xeon).", "rev-vdW-DF2 single point on a slab, with a search for lower electronic states, 4 runs (80 to 90 atoms): 25 to 807 s each on 16 vCPUs (AMD EPYC, Intel Xeon).", "r²SCAN+rVV10 single point on a slab, with a search for lower electronic states, 2 runs (80 to 90 atoms): 201 to 243 s each on 16 vCPUs (Intel Xeon).", "optB88-vdW single point on a slab, with a search for lower electronic states, 2 runs (80 to 90 atoms): 48 to 162 s each on 16 vCPUs (AMD EPYC, Intel Xeon).", "RPBE single point on a slab, with a search for lower electronic states, 2 runs (80 to 90 atoms): 28 to 149 s each on 16 vCPUs (AMD EPYC, Intel Xeon).", "rev-vdW-DF2 force constants of an adsorbate by finite differences in the DFT code, 2 runs (90 atoms): 383 to 398 s each on 16 vCPUs (AMD EPYC)."]}